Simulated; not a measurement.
{"property": "binding energies and charge levels of a defect pair", "host": "bulk hexagonal BN", "formula": "BN", "space_group": "P6_3/mmc", "defect": "N on a site of B next to N on a site of B", "symbol": "N_B–N_B", "method": "The defects' values and the gaps are calculated by DFT, and not measured. The main ones are the hybrid HSE06's, with PBE0's and r²SCAN's beside them where those were obtained. The program is the DFT code, a plane-wave PAW code, at 420 eV, with one mean-value k-point in each supercell. In every functional the cell is held at the measured lattice, and the host's sites and the distances between them are r²SCAN's. At each charge r²SCAN relaxed many starts in the small cell (sites, bonds made or broken, spins and random moves), and the best of those in the main cell. HSE06 then relaxed the best few at the charges that might be stable, with further starts where a carrier might settle on one atom. PBE0, whose gap is wider, relaxed HSE06's lowest states again. Charged cells have Kumagai and Oba's correction (Phys. Rev. B 89, 195205), by our own code, with the static permittivity. Band edges are the perfect crystal's in the same functional, a hybrid's from a coarse mesh plus r²SCAN's change to a fine one, and they aren't shifted to the measured gap. As a check of the size, r²SCAN's lowest structures were relaxed again in the large cell. There is no spin–orbit coupling, dispersion term or vibrational energy. Each run's spin is collinear and fixed. Open shells with no net spin were tried only on dangling bonds in a covalent crystal, or where some moments had turned over by themselves. Holes on separate anions were mostly tried only with parallel spins, so their net spin is undecided.", "known_error": "Against 60 measured levels of pairs, most of them in Si and none a deep one in an oxide, this method's HSE06 missed by 0.09 eV on average and by at most 0.42, so close levels or spins may be in the wrong order, and 14 of the 60 came out metastable or at or beyond a band's edge. Against 18 measured binding energies HSE06 missed by 0.21 eV on average and by at most 0.74, nearly always binding too strongly. Other functionals' values weren't checked against measurements. Levels in wide-gap oxides and nitrides are probably less sure, since they move with the share of exact exchange. The large cell moved about 95% of r²SCAN's levels and bindings by 0.09 eV or less, though it tends to move a layered host's further. Searching 61 defects again, with three times the random moves, found a lower state in HSE06 for 5 of them, by 0.2 to 0.5 eV, and at 7 of 183 stable charges.", "definitions": "The two parts are nearest neighbours of their kinds of site, and an interstitial lies beside its partner or on an atom beside it. A binding energy is the separate parts' energy less the pair's, so it's positive where they attract. At a fixed charge the parts share it in the cheapest way that their counted states allow, which may leave a hole (h⁺) or an electron (e⁻) to the crystal. At a given Fermi level each has its own stable charge, and electrons come and go at that level. A neutral defect is the lowest of its neutral state and its charged ones with their carriers given to the crystal, at the band's edge or self-trapped. Each charge has the lowest sites, shape and spin that were found for it, so a level may join states on unlike sites. Levels are thermodynamic. Stable charges, structures and unlabelled values are HSE06's. A level at or just beyond an edge is of a localised state, and may lie inside the real gap, above all where HSE06's is too narrow. Another functional's values are for the same charges, from its own valence band, and may lie outside its own gap. They're left out where no such state was obtained in it, or its lowest isn't counted. A state isn't counted if a carrier has over 30% of its weight spread on the far half of the atoms, so shallow, hydrogen-like levels are missing, and such a donor or acceptor shows as charged across the gap. Nor is one in which the host breaks down at an extreme charge, by joining its anions with more holes than the parts bring or by further atoms leaving their sites, though most that have a milder charge's shape do count, as do most pairs with v_O at +2. Such states weren't searched in full. A state's energy is its cell's less the perfect cell's, with its electrons exchanged at the valence band's top and no reservoir for its atoms. Its nearest atoms are in Å from its middle. An atom's moment is the spin in its share of the cell, which can be a neighbour's dangling bond's. A small v is a vacancy.", "notes_with_values_in_HSE06_unless_they_name_another_method": ["Some of these results are doubtful; see the notes after them."], "band_gap_eV": {"HSE06": 5.55, "PBE0": 6.3, "r2SCAN": 4.79}, "binding_energies": {"at_fixed_charge": [{"reaction": "N_B(+1) + N_B(+1) → N_B–N_B(+2)", "binding_eV": {"HSE06": -1.18, "PBE0": -1.19, "r2SCAN": -0.96, "r2SCAN_in_the_large_cell": -1.03}}, {"reaction": "N_B(0) + N_B(+1) → N_B–N_B(+1)", "binding_eV": {"HSE06": -0.1, "PBE0": -0.11, "r2SCAN": 0.15, "r2SCAN_in_the_large_cell": 0.12}}, {"reaction": "N_B(0) + N_B(0) → N_B–N_B(0)", "binding_eV": {"HSE06": 0.08, "PBE0": 0.08, "r2SCAN": 0.13, "r2SCAN_in_the_large_cell": 0.11}}, {"reaction": "N_B(-1) + N_B(0) → N_B–N_B(-1)", "binding_eV": {"HSE06": 0.61, "PBE0": 0.61, "r2SCAN": 0.62, "r2SCAN_in_the_large_cell": 0.6}}], "by_fermi_level_in_HSE06": [{"fermi_level": "the valence band's top", "reaction": "N_B(+2) + N_B(+2) + 2 e⁻ → N_B–N_B(+2)", "binding_eV": {"HSE06": -1.63}}, {"fermi_level": "mid-gap", "reaction": "N_B(0) + N_B(0) → N_B–N_B(0)", "binding_eV": {"HSE06": 0.08}}, {"fermi_level": "the conduction band's bottom", "reaction": "N_B(-1) + N_B(-1) → N_B–N_B(-1) + e⁻", "doubt": "Undecided, since in HSE06 it would move by -0.3 eV with the rearranged states that aren't counted.", "binding_eV": {"HSE06": 0.29}}], "between_neutral_defects_in_HSE06": {"binding_eV": {"HSE06": 0.08}, "with_their_carriers_in_the_crystal": []}}, "stable_charges_in_HSE06": [2, 1, 0, -1], "charge_transition_levels": [{"transition": "(+2/+1)", "above_valence_band_eV": {"HSE06": 0.9, "PBE0": 1.27, "r2SCAN": 0.34, "r2SCAN_in_the_large_cell": 0.23}, "below_conduction_band_in_HSE06_eV": 4.65}, {"transition": "(+1/0)", "above_valence_band_eV": {"HSE06": 1.8, "PBE0": 2.16, "r2SCAN": 1.47, "r2SCAN_in_the_large_cell": 1.38}, "below_conduction_band_in_HSE06_eV": 3.75}, {"transition": "(0/-1)", "above_valence_band_eV": {"HSE06": 4.69, "PBE0": 5.07, "r2SCAN": 3.95, "r2SCAN_in_the_large_cell": 3.97}, "below_conduction_band_in_HSE06_eV": 0.86}], "parts_alone": {"N_B": {"stable_charges_in_HSE06": [2, 1, 0, -1], "charge_transition_levels": [{"transition": "(+2/+1)", "above_valence_band_eV": {"HSE06": 0.23, "PBE0": 0.58, "r2SCAN": -0.11, "r2SCAN_in_the_large_cell": -0.26}, "below_conduction_band_in_HSE06_eV": 5.32}, {"transition": "(+1/0)", "above_valence_band_eV": {"HSE06": 1.98, "PBE0": 2.35, "r2SCAN": 1.45, "r2SCAN_in_the_large_cell": 1.38}, "below_conduction_band_in_HSE06_eV": 3.57}, {"transition": "(0/-1)", "above_valence_band_eV": {"HSE06": 5.22, "PBE0": 5.6, "r2SCAN": 4.44, "r2SCAN_in_the_large_cell": 4.45}, "below_conduction_band_in_HSE06_eV": 0.33}]}}, "states": [{"method": "HSE06", "charge": 3, "stable_for_fermi_levels_eV": null, "net_spin_μB": 1, "structure": "One N lies on a 3-fold site of B, with 3 N at 1.35 to 1.39 Å. One N lies on a 3-fold site of B, with 3 N at 1.35 to 1.38 Å. Those two atoms are 2.42 Å apart. Its largest moments, in μB, are 0.20 on N, 0.20 on N, 0.14 on N, 0.14 on N, 0.13 on N and 0.13 on N.", "energy_eV": {"HSE06": -442.98}, "of_which_Kumagai_Oba_correction_eV": 2.968}, {"method": "HSE06", "charge": 2, "stable_for_fermi_levels_eV": [0.0, 0.9], "net_spin_μB": 0, "structure": "One N lies on a 3-fold site of B, with 3 N at 1.23 to 1.40 Å. One N lies 0.49 Å from a 3-fold site of B, with 2 N at 1.29 to 1.31 Å. Those two atoms are 2.88 Å apart.", "energy_eV": {"HSE06": -444.473}, "of_which_Kumagai_Oba_correction_eV": 1.295, "nearest_atoms": ["N -0.77 -1.17 0.32", "N 0.77 1.17 -0.32", "N -0.79 0.02 0.63", "N 0.73 2.44 -0.07", "N 1.85 0.47 -0.08", "N -1.90 -1.90 0.09", "N 0.47 -1.82 0.19"], "next_state_found": {"method": "HSE06", "higher_by_eV": {"HSE06": 0.07}, "net_spin_μB": 0, "structure": "One N lies on a 3-fold site of B, with 3 N at 1.23 to 1.40 Å. One N lies 0.47 Å from a 3-fold site of B, with 2 N at 1.29 to 1.32 Å. Those two atoms are 2.85 Å apart."}}, {"method": "HSE06", "charge": 1, "stable_for_fermi_levels_eV": [0.9, 1.8], "net_spin_μB": 1, "structure": "One N lies on a 3-fold site of B, with 3 N at 1.25 to 1.40 Å. One N lies 0.58 Å from a 3-fold site of B, with 2 N at 1.37 to 1.38 Å. Those two atoms are 2.83 Å apart. Its largest moments, in μB, are 0.48 on N and 0.13 on N.", "energy_eV": {"HSE06": -443.574}, "of_which_Kumagai_Oba_correction_eV": 0.322, "nearest_atoms": ["N -0.73 -1.15 0.38", "N 0.73 1.15 -0.38", "N -0.74 0.06 0.70", "N 0.70 2.46 0.01", "N 1.84 0.43 0.00", "N -1.89 -1.88 0.13", "N 0.50 -1.80 0.27"], "next_state_found": {"method": "HSE06", "higher_by_eV": {"HSE06": 0.04}, "net_spin_μB": 1, "structure": "One N lies 0.57 Å from a 3-fold site of B, with 2 N at 1.37 to 1.38 Å. One N lies on a 3-fold site of B, with 3 N at 1.25 to 1.40 Å. Those two atoms are 2.81 Å apart. Its largest moments, in μB, are 0.47 on N and 0.13 on N."}}, {"method": "HSE06", "charge": 0, "stable_for_fermi_levels_eV": [1.8, 4.69], "net_spin_μB": 0, "structure": "One N lies 0.40 Å from a 3-fold site of B, with 3 N at 1.45 to 1.50 Å. One N lies 0.39 Å from a 3-fold site of B, with 3 N at 1.45 to 1.50 Å. Those two atoms are 2.39 Å apart.", "energy_eV": {"HSE06": -441.771}, "of_which_Kumagai_Oba_correction_eV": 0, "nearest_atoms": ["N 0.60 -1.03 0.00", "N -0.60 1.03 0.00", "N -1.83 0.39 -0.40", "N -0.58 -1.78 -0.40", "N 1.81 -1.76 -0.39", "N -0.62 2.45 -0.39", "N 0.56 0.32 -0.64"], "next_state_found": {"method": "HSE06", "higher_by_eV": {"HSE06": 0.42}, "net_spin_μB": 0, "structure": "One N lies 0.44 Å from a 3-fold site of B, with 3 N at 1.44 to 1.49 Å. One N lies 0.44 Å from a 3-fold site of B, with 3 N at 1.44 to 1.49 Å. Those two atoms are 2.60 Å apart."}}, {"method": "HSE06", "charge": -1, "stable_for_fermi_levels_eV": [4.69, 5.55], "net_spin_μB": 1, "structure": "One N lies on a 3-fold site of B, with 3 N at 1.40 to 1.46 Å. One N lies 0.69 Å from a 3-fold site of B, with 2 N at 1.42 Å. Those two atoms are 2.74 Å apart. Its largest moments, in μB, are 0.57 on N and 0.21 on N.", "energy_eV": {"HSE06": -437.081}, "of_which_Kumagai_Oba_correction_eV": 0.347, "nearest_atoms": ["N 0.75 -1.13 -0.22", "N -0.75 1.13 0.22", "N 0.80 0.06 -0.95", "N -0.67 2.43 -0.34", "N -1.84 0.37 -0.29", "N 1.94 -1.94 -0.47", "N -0.49 -1.85 -0.48"], "next_state_found": {"method": "HSE06", "higher_by_eV": {"HSE06": 0.28}, "net_spin_μB": 1, "structure": "One N lies 0.69 Å from a 3-fold site of B, with 2 N at 1.43 Å. One N lies 0.45 Å from a 3-fold site of B, with 3 N at 1.45 to 1.47 Å. Those two atoms are 2.30 Å apart. Its largest moments, in μB, are 0.56 on N and 0.28 on N."}}], "search": {"charges_tried": [-4, -3, -2, -1, 0, 1, 2, 3, 4, 5, 6], "r2SCAN_relaxations_in_the_small_cell": 435, "r2SCAN_relaxations_in_the_main_cell": 52, "HSE06_relaxations": 31}, "host_crystal": {"lattice": "measured (Wyckoff, Crystal Structures, volume 1, 1963), with the atoms relaxed in r²SCAN", "primitive_cell_Å": ["2.5040 0.0000 0.0000", "-1.2520 2.1685 0.0000", "0.0000 0.0000 6.6610"], "atoms_Å": ["B 0.0000 1.4457 1.6652", "B 1.2520 0.7228 4.9958", "N 0.0000 1.4457 4.9958", "N 1.2520 0.7228 1.6652"], "static_permittivity_in_r2SCAN_xx_yy_zz": [6.2, 6.2, 3.1], "supercells": {"small": {"atoms": 96, "nearest_image_Å": 10}, "main": {"atoms": 168, "nearest_image_Å": 12.8, "matrix": [[-2, 3, -1], [-2, 3, 1], [5, 3, -1]], "k_point": [0.23, 0.27, 0.25]}, "large": {"atoms": 344, "nearest_image_Å": 15.9}}}, "notes_on_the_results": {"notes_with_values_in_HSE06_unless_they_name_another_method": ["As the cell gives it, N_B–N_B would also take the charge -2 and -3 within 0.3 eV of the conduction band. That isn't counted, as those electrons may be the host's own, and so may those of any level as near to that band.", "N_B–N_B(-4) has a state in which atoms of the host have left their sites to take the further electrons, which isn't counted. It would lie under the more positive charges for a Fermi level above 4.87 eV.", "N_B–N_B(-3) has a state in which atoms of the host have left their sites to take the further electrons, which isn't counted. It would lie under the more positive charges for a Fermi level above 5.03 eV.", "N_B–N_B(-2) has a state in which atoms of the host have left their sites to take the further electrons, which isn't counted. It would lie under the more positive charges for a Fermi level above 4.67 eV.", "N_B–N_B(-1) has a state in which atoms of the host have left their sites to take the further electrons, which isn't counted. It would lie under the more positive charges for a Fermi level above 4.36 eV. The state that is given lies 0.33 eV above it.", "N_B(+2) moves, in r²SCAN, by +0.20 eV in the large cell, so its energy isn't converged with the size.", "N_B(-2) has a state in which atoms of the host have left their sites to take the further electrons, which isn't counted. It would lie under the more positive charges for a Fermi level above 5.09 eV.", "N_B(-1) has a state in which atoms of the host have left their sites to take the further electrons, which isn't counted. It would lie under the more positive charges for a Fermi level above 4.90 eV. The state that is given lies 0.33 eV above it."]}, "run_times": ["search of many r²SCAN relaxations, four at a time, in the small cell, 13 runs (96 atoms): 230 to 1,171 s each on 16 vCPUs (AMD EPYC, Intel Xeon).", "r²SCAN relaxation, in the main cell, 53 runs: 33 to 246 s each on 8 vCPUs (AMD EPYC, Intel Xeon).", "HSE06 band edges, in the primitive cell (4 atoms): 6 s on 32 vCPUs (AMD EPYC).", "r²SCAN band edges, in the primitive cell, 2 runs (4 atoms): 7 s each on 32 vCPUs (AMD EPYC).", "HSE06 relaxation, in the main cell, 32 runs: 5 to 20 s each on one H100.", "HSE06 relaxation, in the main cell, which ended unfinished, 2 runs: 19 to 20 s each on one H100.", "r²SCAN relaxation, in the large cell, 7 runs: 4 to 13 s each on one H100.", "PBE0 relaxation, in the main cell, 7 runs: 4 to 6 s each on one H100.", "PBE0 band edges, in the primitive cell (4 atoms): 7 s on 32 vCPUs (AMD EPYC)."]}